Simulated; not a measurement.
{"formula": "ErAu2In", "space_group": "Fm-3m", "property": "optical response and colour of a metal", "method": {"name": "r²SCAN", "program": "our DFT code", "known_error": "In our tests on 21 metals, its reflectance near 633 nm missed the measured one by 4 percentage points in the median, but by 19 to 28 in copper, TiN and AuAl₂, and in an earlier test by 38 in VN."}, "notes": ["The spectrum is that of independent particles, without local fields or spin–orbit coupling. The free electrons' damping isn't calculated, but taken as 0.1 eV. The transitions between bands are smeared by 0.1 eV, and their lifetimes, which would smooth peaks and dips, are left out.", "A reflectance is a flat surface's at normal incidence, and the colour is that of its mirror reflection in daylight. They and ε are means over polarisations. The film is free-standing and has that mean ε, and the sunlight is AM1.5G. The sphere is far smaller than the wavelength, and a value for a range is a mean over photon energy.", "r²SCAN puts the filled d bands of Au too high, so any transitions from them begin too low, in a true metal by some tenths of an eV. The 4f electrons of Er are held in the core, so every transition from or to them is missing.", "The lowest plasmon is taken as the first energy at which ε₁ rises through zero with an ε₂ under 2, or under 5 if that zero is sharp. The strongest peak of energy loss can lie far higher. Over 8 eV ε₁ often grazes zero, so the plasmon can be many eV wide, and another zero could have counted. Its energy hasn't been tested against measurement.", "The remaining notes are on the crystal's structure and ground state.", "Er is calculated as trivalent, with its 4f electrons held in the core, so their moment and levels are left out. Its PAW file is pslibrary's, regenerated with an added f projector that was set by agreement with VASP.", "The ground state's values with spin–orbit coupling are our DFT code's without it, plus the changes that VASP finds in r²SCAN, since our DFT code can't add it with our PAW files that hold 4f electrons in the core."], "values": {"unscreened_plasma_energy_of_free_electrons_eV": 6.61, "lowest_plasmon_eV": 12.46, "interband_onset_eV": null, "reflectance_percent": {"450 nm": 56, "550 nm": 78, "633 nm": 81, "650 nm": 82}, "permittivity_at_633_nm": {"ε1": -20, "ε2": 11}, "interband_ε2": {"0.5 eV": 16, "0.75 eV": 47, "1 eV": 46, "1.25 eV": 38, "1.5 eV": 34, "2 eV": 10, "3 eV": 5.4, "5 eV": 6.8}, "plasmonic_quality_−ε1/ε2_at_633_nm": 1.8, "colour_CIELAB": {"L*": 90, "a*": -4, "b*": 16, "C*": 17}, "sunlight_absorbed_by_an_opaque_piece_percent": 26, "daylight_through_a_10_nm_film_percent": 36, "absorption_of_a_small_sphere_in_water_um2_per_um3": {"400 to 700 nm": 29, "700 to 1350 nm": 2.8}, "mean_interband_ε2_from_800_to_2500_nm": 39}, "structure": {"cell": {"a": 6.896}, "sites": [["Er", "4a", 0, 0, 0], ["Au", "8c", 0.25, 0.25, 0.25], ["In", "4b", 0.5, 0.5, 0.5]], "relaxed_in": "r²SCAN", "starting_structure": "a measured one from the Crystallography Open Database"}, "ground_state": {"method": "r²SCAN", "program": "our DFT code", "energy_above_hull_meV_per_atom": 0, "magnetic_order_without_4f_moments": "none"}, "notes_on_the_results": {"notes": ["The mean ε₁ first rises through zero at 3.43 eV, but with an ε₂ of 5.9 that is too damped to count as a plasmon. The lowest zero that is sharp, or has little loss, is the plasmon at 12.46 eV.", "Up to 8 eV, the mean ε₂ of the transitions between bands has local peaks of 49 at 0.9 eV and 10 at 4.4 eV. It is already over 1 at 0.3 eV, the lowest energy that is looked at, so no onset is given. A clear window, in which it stays under 1 just above the plasmon, is looked for only where the plasmon lies under 5 eV.", "Between 0.5 and 5 eV, a small sphere of it in water absorbs with its most prominent peak at 2.87 eV, where its cross-section for each volume is 57 μm² per μm³ and ε is −3.4 + 5.4i. By 5 eV that cross-section has risen further, to 75. The sphere's plasmon needs ε₁ near −3.5 and a small ε₂."]}, "run_times": {"this_property": ["Our DFT code, r²SCAN single point with independent-particle optics (4 atoms, 9×9×9 k-mesh, 30 empty bands): 1.9 min on 4 vCPUs (AMD EPYC)."]}}